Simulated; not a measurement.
{"formula": "Ca3Ni7Sn2", "space_group": "R-3m", "property": "relaxed structure and formation energy", "method": {"name": "r²SCAN", "program": "dft", "known_error": "On alloys and other crystals with few anions or none in our tests, it missed measured formation enthalpies by 0.05 eV per atom and volumes by 1.5% on average. Its competing phases and elements may have used any of our builds. Put on one zero, their energies agreed within 0.13 meV per atom in nine of ten, but about one magnetic run in fifty ended in another state."}, "notes": ["A learned potential took the relaxation's first steps, and DFT finished it. No distortion of lower symmetry was looked for, except any that an order of spins or orbitals brings, so the crystal may be unstable against one.", "The values with spin–orbit coupling rest on a further run, with no atom moved. All the others leave it out.", "The hull is built from a list of measured and predicted phases of these elements, in the same method. Most of those were relaxed by a learned potential and then loosely by DFT, which in a few left the potential's cell as it was.", "In our tests the cohesive energies of 22 transition metals missed by 0.4 eV per atom on average, and a compound carries its elements' errors in proportion.", "The states at the Fermi level are averaged over about 0.1 eV.", "A label such as Ca1 counts that element's sites, in the structure's order.", "The formation energy is relative to fcc Ca, ferromagnetic fcc Ni and grey Sn.", "Our list of phases has no other structure of this formula, so none was compared.", "r²SCAN puts grey tin, the reference for Sn, about 0.1 eV per atom too far below white tin, the metal (against the real difference in Mehl et al., arXiv:2010.07168). So a metal's formation energy can be about 0.1 eV too high for each Sn atom, as our fit to measured intermetallics also finds, with a wide scatter. That changes its energy above the hull only where elemental Sn is a competing phase."], "values": {"formation_energy_eV_per_atom": -0.163, "energy_above_hull_meV_per_atom": 154, "cohesive_energy_eV_per_atom": 3.94, "band_gap_eV": 0.0, "states_at_fermi_level_per_eV_per_atom": 0.51, "unenhanced_sommerfeld_coefficient_mJ_per_K2_per_mol_of_atoms": 1.2, "density_g_per_cm3": 6.45, "volume_Å3_per_atom": 16.5, "magnetic_order": "none", "formation_energy_with_spin_orbit_eV_per_atom": -0.163, "band_gap_with_spin_orbit_eV": 0.0, "states_at_fermi_level_with_spin_orbit_per_eV_per_atom": 0.51, "dimensions_of_bonding": 3, "is_polar": false, "nearest_neighbours_Å": {"Ni–Ni": 2.44, "Ni–Sn": 2.53, "Ca–Ni": 3.0, "Ca–Sn": 3.1}, "neighbours": {"Ca1": "6 Sn at 3.10 Å, 12 Ni at 3.37 Å and 2 Ca at 3.38 Å", "Ca2": "12 Ni (6 at 3.00, 3 at 3.02 and 3 at 3.15 Å) and 4 Ca (3 at 3.32 and 1 at 3.38 Å)", "Ni1": "6 Ni at 2.44 Å and 6 Ca at 3.15 Å [icosahedron]", "Ni2": "5 Ni (1 at 2.44, 2 at 2.54 and 2 at 2.82 Å), 2 Sn at 2.53 and 2.59 Å and 5 Ca (2 at 3.00, 1 at 3.02 and 2 at 3.37 Å) [icosahedron]", "Sn": "6 Ni (3 at 2.53 and 3 at 2.59 Å), 3 Ca at 3.10 Å and 3 Sn at 3.10 Å"}, "lowest_mixture_of_other_formulas": [{"formula": "Ni", "share_of_atoms": 0.542}, {"formula": "Ca2Sn", "space_group": "Pnma", "share_of_atoms": 0.25, "formation_energy_eV_per_atom": -0.766, "structure_is_from": "the Materials Project"}, {"formula": "Ca2NiSn2", "space_group": "C2/m", "share_of_atoms": 0.208, "formation_energy_eV_per_atom": -0.602, "structure_is_from": "OQMD"}], "energy_above_that_mixture_meV_per_atom": 154}, "structure": {"cell": {"a": 5.36, "c": 23.872}, "sites": [["Ca", "3a", 0, 0, 0], ["Ca", "6c", 0, 0, 0.1415], ["Ni", "3b", 0, 0, 0.5], ["Ni", "18h", 0.1582, 0.8418, 0.4186], ["Sn", "6c", 0, 0, 0.3295]], "relaxed_in": "r²SCAN", "before_relaxation": {"source": "a calculated one from the Alexandria database", "space_group": "R-3m", "cell": {"a": 5.407, "c": 24.138}, "sites": [["Ca", "3a", 0, 0, 0], ["Ca", "6c", 0, 0, 0.1411], ["Ni", "3b", 0, 0, 0.5], ["Ni", "18h", 0.1601, 0.8399, 0.4187], ["Sn", "6c", 0, 0, 0.3304]]}}, "notes_on_the_results": {"notes": ["No lower state came from starting with parallel or opposed spins."]}, "run_times": {"relaxation_and_ground_state": ["The learned potential PET-OMat, first guess at the structure, which DFT may not use (12 atoms): 9 s on 4 vCPUs (AMD EPYC).", "r²SCAN single point, 7 runs (12 atoms): from 17 s (196 k-points, light settings) to 46 s (196 k-points, spin-polarised, light settings) on 4 vCPUs (Intel Xeon), summing to 3.4 min.", "r²SCAN single point, 3 runs (24 atoms, spin-polarised, light settings): from 29 s (98 k-points) to 51 s (100 k-points) on 16 vCPUs (Intel Xeon), summing to 2.1 min.", "r²SCAN relaxation (12 atoms, 196 k-points, 5 steps): 14 s on 16 vCPUs (Intel Xeon).", "r²SCAN single point with band energies (12 atoms, 256 k-points, bands at 150 k-points): 20 s on 16 vCPUs (Intel Xeon).", "r²SCAN single point with density of states (12 atoms, 108 k-points, 864-point k-mesh for the density of states): 26 s on 16 vCPUs (Intel Xeon).", "r²SCAN+SOC single point with density of states (12 atoms, 108 k-points, 864-point k-mesh for the density of states): 49 s on 16 vCPUs (Intel Xeon).", "Together these used 77 vCPU-minutes."]}}